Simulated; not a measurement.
{"formula": "Ba2(O2)F2", "space_group": "C2/m", "property": "lattice thermal conductivity", "of": {"temperature_K": 300}, "method": {"name": "the phonons' Boltzmann equation with three-phonon, four-phonon and isotope scattering, and wave-like tunnelling between branches, on forces from r²SCAN", "program": "The DFT code, phono3py 4.13 and FourPhonon 1.3, with our own scripts for the force constants", "known_error": "In our tests near 300 K, some in PBEsol, crystals that were too anharmonic for this method or had imaginary modes came out at 0.3 to 4 times the measured value."}, "notes": ["The crystal is taken as perfectly ordered, and any mixing of its elements on one kind of site, as in a solid solution, would usually lower the conductivity, and greatly if their masses differ widely.", "Wavevectors q are in the reciprocal axes of the conventional cell.", "The remaining notes are on the crystal's structure and ground state.", "The gap in r²SCAN is typically 20 to 30% too narrow, by our tests."], "caution": "Some of these results are doubtful; see the notes after them.", "structure": {"cell": {"a": 6.903, "b": 4.712, "c": 6.966, "beta": 93.76}, "sites": [["Ba", "4i", 0.1976, 0, 0.7599], ["O", "4g", 0, 0.342, 0], ["F", "4i", 0.1824, 0, 0.3742]], "relaxed_in": "r²SCAN", "starting_structure": "a calculated one from the Open Quantum Materials Database"}, "values": {"conductivity_W_per_m_K": null}, "ground_state": {"method": "r²SCAN", "program": "dft", "energy_above_hull_meV_per_atom": 43, "magnetic_order": "none"}, "notes_on_the_results": {"notes": ["The conductivity isn't settled, since at 300 K the calculated widths of its phonons are on average 42.6% of their frequencies, counting none as over 100%, and we trust this perturbation theory only up to 8%. Without four-phonon scattering, whose calculated rates are unsure once they are so high, the mean width would be 8.4%. The fitted force constants give no imaginary phonon.", "The solution itself came to 0.52 W/(m K), as a mean over directions. That and the figures below may be far off, and count as no values. In our tests, crystals that were too anharmonic mostly came out at 0.4 to 0.9 times their measured conductivities, but CuI at 4 times. The force constants were fitted to the forces in 244 randomly displaced supercells, with Born charges found by perturbation theory with r²SCAN.", "By direction, the solution came to 0.45 W/(m K) along a, 0.62 along b and 0.47 along c, and its principal values are 0.40, 0.53 and 0.62. The lowest lies 39° from a.", "The heat capacity is 1.97 MJ/(m³ K). In displacements as large as classical thermal motion's, the cubic forces are 25% of the harmonic ones. The strongest bonds set that figure, which says little of a loosely held atom. Over all the modes, most of which carry little heat, the phonons' widths are on average 42.6% of their frequencies, and would be 8.4% without four-phonon scattering. Four-phonon collisions make 57% of the scattering of those that carry the heat.", "Half of the heat is carried by phonons below 86 cm⁻¹, and nine tenths below 282, in a spectrum that reaches 882 and whose widest gap runs from 376 to 880. Half is carried by free paths of over 0.76 nm, in modes that hold 2.8% of the heat capacity. Half is carried by phonons that are faster than 2.0 km/s, and half by those that live longer than 0.43 ps. These medians follow whichever modes still carry the heat, so more scattering can raise them.", "By frequency, in steps of 50 cm⁻¹ from zero, the shares of the heat are 31, 26, 10, 9, 10, 6 and 7%, with 2% above 350. By branch, counted from the lowest at each wavevector, the first 6 carry 1, 30, 15, 12, 3 and 1%, and the other 12 together 38%.", "These are the 8 modes with the largest shares of the heat on this mesh of 2,106 wavevectors, each with its number of equivalent wavevectors, its frequency, speed and lifetime, and their joint share: branch 3 at q = (1/9, 0, 0), ×2, 22 cm⁻¹, 4.2 km/s, 11 ps, 6.0%; branch 2 at q = (1/9, 0, 1/9), ×2, 20 cm⁻¹, 2.5 km/s, 10 ps, 1.7%; branch 2 at q = (0, 0, 1/9), ×2, 12 cm⁻¹, 2.1 km/s, 10 ps, 1.5%; branch 2 at q = (2/9, 0, −1/3), ×2, 40 cm⁻¹, 2.2 km/s, 13 ps, 1.2%; branch 2 at q = (0, 0, 2/9), ×2, 23 cm⁻¹, 2.0 km/s, 13 ps, 1.2%; branch 3 at q = (0, 1/13, 0), ×2, 24 cm⁻¹, 4.3 km/s, 2.0 ps, 1.2%; branch 2 at q = (1/9, 0, −1/9), ×2, 16 cm⁻¹, 2.1 km/s, 8.1 ps, 1.1%; branch 3 at q = (1/9, 0, −1/9), ×2, 29 cm⁻¹, 4.0 km/s, 2.4 ps, 1.0%. The modes nearest Γ also stand for the longer waves that the mesh misses, so their shares, and those of the lowest frequencies, depend on the mesh. The four-phonon rates are sampled at random, so the lifetime and share of a mode that is scattered mostly that way can be far off.", "It would be the same with one isotope of each element, and the same by relaxation times, which treat every collision as resisting the flow. Tunnelling between modes gives 60% of it, or 0.31 W/(m K), which is left out of the shares of the heat above. Our own correction for the longest sound waves, which phono3py's mesh samples poorly, gives 3% of the conductivity. In grains of 100 nm, whose walls scatter every phonon, it is 0.50 W/(m K), or 96% as much. That includes 0.31 W/(m K) of tunnelling, which was calculated again with the walls' scattering added to the modes' widths. Of the heat in those grains, tunnelling aside, half is carried below 91 cm⁻¹ and nine tenths below 286, and the lowest three branches carry 44%. With tunnelling, the conductivity within such a grain is 0.43 W/(m K) along a, 0.62 along b and 0.46 along c. Tunnelling isn't calculated again for the mean value with one isotope of each element, but is held at 0.31 W/(m K). No value is given without four-phonon scattering, since it came out over three times as high or unphysical, as can happen where a mode has almost no three-phonon decay on the mesh.", "By the fitted force constants, the lowest optical mode at Γ is 66 cm⁻¹, moving the atoms mostly along b, with 78% of its kinetic energy on Ba and 16% on O; and the lowest mode of the waves that double the cell, at q = (0, 0, 1/2), is 40 cm⁻¹, moving the atoms mostly along b, with 73% of its kinetic energy on Ba, 14% on O and 13% on F. Under 40 cm⁻¹ the fit can be off by tens of cm⁻¹, and can hide a weak instability. A mode can be low because its atoms are heavy, so these shares needn't show which atom is held most loosely.", "At 300 K its phonons are strongly damped. Heat then also shifts their frequencies, which is left out, and can change the value by a third or more.", "A separate calculation of its harmonic spectrum, by frozen waves, found no imaginary mode at its own wavevectors.", "The remaining notes are on the crystal's structure and ground state.", "Another structure of this formula, one from OQMD in space group C2/m too but with its atoms arranged differently, lies 25 meV per atom below the crystal."]}, "run_times": {"this_property": ["Drawing of randomly displaced supercells: 1 s on 4 vCPUs (AMD EPYC).", "r²SCAN single point, 248 runs: from 4 s (18 atoms, 6 k-points) to 17 s (30 atoms, 12 k-points) on 4 vCPUs (AMD EPYC), summing to 36 min.", "r²SCAN DFPT permittivity and Born charges with their ground state (6 atoms, 96 k-points, further k-points of its own for the field's response): 8 s on 16 vCPUs (AMD EPYC).", "phono3py and FourPhonon, phonon Boltzmann transport with three-phonon scattering and randomly sampled four-phonon processes, after a fit of force constants to given forces (6 atoms, 2,106 three-phonon q-points): 6.5 min on 16 vCPUs (AMD EPYC).", "Together these used 4.1 vCPU-hours."]}}